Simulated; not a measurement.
{"formula": "CaUO4", "space_group": "R-3m", "property": "relaxed structure and formation energy", "method": {"name": "r²SCAN", "program": "dft", "known_error": "On compounds of Pa to Cm in our tests, with or without rVV10, it missed over 50 measured formation enthalpies by 0.07 to 0.08 eV per atom and 147 volumes by 2.2% on average."}, "notes": ["A learned potential took the relaxation's first steps, and DFT finished it. No distortion of lower symmetry was looked for, except any that an order of spins or orbitals brings, so the crystal may be unstable against one.", "The values with spin–orbit coupling rest on a further run, with no atom moved. All the others leave it out. With Pa to Cm we haven't tested the coupling's effect on the formation energy against measurement, and it can differ much between functionals and between programs.", "The hull is built from a list of measured and predicted phases of these elements, in the same method. Most of those were relaxed by a learned potential and then loosely by DFT, which in a few left the potential's cell as it was.", "In our tests the cohesive energies of Th to Cm missed by up to 1 eV per atom.", "A label such as O1 counts that element's sites, in the structure's order.", "The formation energy is relative to fcc Ca, α-U and O₂ molecules.", "Uranium has no stable isotope, so this crystal is radioactive.", "Where empty 5f levels set the gap, that in r²SCAN can be far narrower than a hybrid functional's, and we haven't tested it against measurement.", "With spin–orbit coupling a gap in r²SCAN is usually too narrow, so it needn't be nearer the real one than the gap without."], "structure": {"cell": {"a": 3.874, "c": 17.617}, "sites": [["Ca", "3a", 0, 0, 0], ["U", "3b", 0, 0, 0.5], ["O", "6c", 0, 0, 0.137], ["O", "6c", 0, 0, 0.3884]], "relaxed_in": "r²SCAN", "before_relaxation": {"source": "a calculated one from the Materials Project", "space_group": "R-3m", "cell": {"a": 3.868, "c": 17.681}, "sites": [["Ca", "3a", 0, 0, 0], ["U", "3b", 0, 0, 0.5], ["O", "6c", 0, 0, 0.1374], ["O", "6c", 0, 0, 0.3885]]}}, "values": {"formation_energy_eV_per_atom": -3.479, "energy_above_hull_meV_per_atom": 0, "cohesive_energy_eV_per_atom": 6.63, "band_gap_eV": 2.51, "gap_is_direct": false, "least_direct_gap_eV": 2.76, "density_g_per_cm3": 7.44, "volume_Å3_per_atom": 12.72, "magnetic_order": "none", "formation_energy_with_spin_orbit_eV_per_atom": -3.513, "band_gap_with_spin_orbit_eV": 2.33, "least_direct_gap_with_spin_orbit_eV": 2.54, "dimensions_of_bonding": 3, "is_polar": false, "nearest_neighbours_Å": {"U–O": 1.97, "Ca–O": 2.41}, "neighbours": {"Ca": "8 O (2 at 2.41 and 6 at 2.44 Å) [CaO₈ cube]", "U": "8 O (2 at 1.97 and 6 at 2.30 Å, the nearest two 180° apart) [distorted UO₈ cube]", "O1": "3 U at 2.30 Å and 1 Ca at 2.41 Å", "O2": "1 U at 1.97 Å and 3 Ca at 2.44 Å"}, "shortest_distances_of_other_pairs_Å": {"Ca–U": 3.69, "Ca–Ca": 3.87, "U–U": 3.87}, "lowest_mixture_of_other_formulas": [{"formula": "Ca2UO5", "space_group": "P2_1/c", "share_of_atoms": 0.667, "formation_energy_eV_per_atom": -3.417, "structure_is_from": "the Materials Project"}, {"formula": "UO3", "space_group": "I4/mmm", "share_of_atoms": 0.333, "formation_energy_eV_per_atom": -3.24, "structure_is_from": "our own calculations"}], "energy_above_that_mixture_meV_per_atom": -121}, "measured": ["The measured enthalpy of formation is −3.458 eV per atom, at 298 K, by oxide melt solution calorimetry, taken here to be of the form with space group R-3m (Kubatko et al., American Mineralogist, 2006).", "A measured enthalpy of formation is usually for about 298 K, and from the elements in their standard states. It includes zero-point motion and the heat that the compound and its elements take up from 0 K, which a calculated formation energy leaves out.", "Measured: density 7.45 g/cm³.", "Measured: formation enthalpy -1998.3 kJ/mol (298 K).", "Measured: formation enthalpy -478.4 kcal/mol (298 K).", "Measured: formation enthalpy -478.4 kcal/mol, or -3.458 eV/atom (298 K)."], "notes_on_the_results": {"notes": ["Through its 8 O, Ca shares edges with 6 Ca and 6 U. Through its 8 O, U shares edges with 6 Ca and 6 U.", "Another structure of this formula, one built by analogy with a form of MgUO₄, in space group Cmmm, lies 70 meV per atom above the crystal.", "The relaxed crystal is itself among the listed phases, one from the Materials Project, and the Materials Project or the COD lists a sample in its space group.", "No moments survive from a start with parallel spins.", "The band gap is indirect, from a point near k = (0.22, 0, 0.82) to the zone-boundary point k = (0.5, 0, 0.5). The least direct gap lies at a point near k = (0.47, 0, 0.06). Here k is in the reciprocal axes of the conventional cell."]}, "run_times": {"relaxation_and_ground_state": ["r²SCAN single point, 3 runs (6 atoms): from 4 s (108 k-points) to 9 s (108 k-points, spin-polarised) on 4 vCPUs (AMD EPYC), summing to 21 s.", "r²SCAN relaxation (6 atoms, 108 k-points, 6 steps): 13 s on 4 vCPUs (AMD EPYC).", "r²SCAN single point with band energies, 3 runs (6 atoms, 108 k-points): from 4 s (bands at 52 k-points) to 7 s (bands at 100 k-points) on 4 vCPUs (AMD EPYC), summing to 16 s.", "r²SCAN+SOC single point with band energies (6 atoms, 108 k-points, bands at 11 k-points): 16 s on 4 vCPUs (AMD EPYC).", "r²SCAN+SOC single point with band energies (6 atoms, 108 k-points, with a search for the band edges over many further k-points): 33 s on 16 vCPUs (AMD EPYC).", "Together these used 13 vCPU-minutes."]}}